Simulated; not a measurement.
{"formula": "MgFe4Sn6", "space_group": "I-42m", "property": "magnetic ground state among collinear orders", "method": {"name": "r²SCAN", "program": "dft", "known_error": "On metals of V to Ni other than oxides and halides in our tests, it told rightly whether a magnet has a net moment or is an antiferromagnet in 82 of 96, made strong magnets' net moments 14% too large on average, and gave moments to 13 of 22 that have no magnetic order. Its competing phases and elements may have used any of our builds. Put on one zero, their energies agreed within 0.13 meV per atom in nine of ten, but about one magnetic run in fifty ended in another state."}, "notes": ["The moments are spins alone, and a site's is that within a sphere whose radius is about 0.4 of its atom's shortest bond.", "A label such as Sn2 counts that element's sites, in the structure's order.", "The values with spin–orbit coupling rest on a further run, with no atom moved and the spins started along c. All the others leave it out.", "r²SCAN puts the magnetic metals Cr, Fe and Co too low in energy beside many of their compounds, so one that has been made can seem unstable, most of all where that element is among its competing phases. r²SCAN puts grey tin, the reference for Sn, about 0.1 eV per atom too far below white tin, the metal (against the real difference in Mehl et al., arXiv:2010.07168). So a metal's formation energy can be about 0.1 eV too high for each Sn atom, as our fit to measured intermetallics also finds, with a wide scatter. That changes its energy above the hull only where elemental Sn is a competing phase.", "Plain r²SCAN's moments in the antiferromagnetic metals that we tested were about right where the measured ones are large, but 1 to 2 μB too high where those are about 2 μB or less. Plain r²SCAN also gives moments, small or large, to many metals that have no magnetic order."], "caution": "Some of these results are doubtful; see the notes after them.", "structure": {"cell": {"a": 6.72, "c": 9.66}, "sites": [["Mg", "2a", 0, 0, 0], ["Fe", "8i", 0.1601, 0.1601, 0.4343], ["Sn", "4c", 0, 0.5, 0], ["Sn", "8i", 0.1689, 0.1689, 0.7244]], "relaxed_in": "r²SCAN", "starting_structure": "a calculated one from the Open Quantum Materials Database"}, "values": {"magnetic_order": "antiferromagnetic", "kind_of_order_is_decided_in_this_method": true, "net_moment_μB_per_formula_unit": 0.0, "site_moments_μB": {"Fe": [2.32, -2.32, 2.25, -2.25], "Sn2": [0.04, -0.04]}, "with_spin_orbit": {"sizes_of_spin_moments_μB": {"Fe": 2.28}}, "without_it_on_the_same_k_points": {"sizes_of_spin_moments_μB": {"Fe": 2.28}}, "list_of_orders": [{"order": "the ground state's order (spins opposed in none of the Fe–Fe pairs at 2.44 Å, all at 4.77 Å, half at 5.08 Å and all at 5.12 Å)", "energy_meV_per_magnetic_atom": -17.1}, {"order": "parallel spins", "energy_meV_per_magnetic_atom": 0}, {"order": "spins opposed in none of the Fe–Fe pairs at 2.44 Å, none at 4.77 Å, all at 5.08 Å and none at 5.12 Å", "energy_meV_per_magnetic_atom": 18.2}, {"order": "spins opposed in half of the Fe–Fe pairs at 2.44 Å, all at 4.77 Å, half at 5.08 Å and half at 5.12 Å", "energy_meV_per_magnetic_atom": 80}, {"order": "spins opposed in all of the Fe–Fe pairs at 2.44 Å, all at 4.77 Å, all at 5.08 Å and none at 5.12 Å", "energy_meV_per_magnetic_atom": 223}]}, "ground_state": {"method": "r²SCAN", "program": "dft", "energy_above_hull_meV_per_atom": 172}, "notes_on_the_results": {"notes": ["By their coarse meshes of k-points, the list's energies can be several meV off.", "Spins are parallel out to 3.04 Å, and opposed in all of the Fe–Fe pairs at 4.74 Å and in 2/3 at 5.04 Å. The spins form (110) layers 1.5 to 1.7 Å apart, three up and three down.", "This is the lowest state found from 12 collinear starts. The list's distances and energies, per Fe, are from rougher runs with fewer k-points, on the structure relaxed from parallel spins. With the two compared states relaxed and with the full k-points, this state lies 37 meV per Fe below parallel spins. The list leaves out further states, from +107 up.", "In its magnetic order, a distortion strains the crystal by up to 0.3% and shifts atoms by up to 0.02 Å, which is averaged out in the structure that is given."]}}